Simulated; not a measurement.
{"formula": "Ni8B2As", "space_group": "C2/m", "property": "electric field gradients and quadrupole couplings", "method": {"name": "r²SCAN", "program": "our DFT code", "known_error": "In our tests on 74 crystals, 83 quadrupole couplings of various elements lay typically 10% from the measured ones, and within 25% four times in five, though small ones can be far off."}, "notes": ["The gradients are for atoms at rest. Vzz is the tensor's principal value of largest size. A coupling is the size of eQVzz/h, for the isotope's tabulated quadrupole moment Q (Stone, IAEA, INDC(NDS)-0833, 2021). A site's number counts its element's sites in the structure's order.", "The gradient at Ni1, Ni2, Ni3 and Ni4 is less sure than the known error says. In our repeats of gradients over 0.3 × 10²¹ V/m² that passed our other checks, our DFT code's and VASP's sizes differed by over a quarter at 17 of 48 sites of Ni and 12 of 44 of Ir, against 4% of all others."], "caution": "Some of these results are doubtful; see the notes after them.", "values": {"sites": {"Ni1": {"Vzz_1e21_V_per_m2": 2.58, "asymmetry": 0.79, "isotope": "61Ni", "quadrupole_coupling_size_MHz": 10.1, "highest_NQR_line_MHz": 5.55}, "Ni2": {"Vzz_1e21_V_per_m2": 2.11, "asymmetry": 0.99, "isotope": "61Ni", "quadrupole_coupling_size_MHz": 8.26, "highest_NQR_line_MHz": 4.76}, "Ni3": {"Vzz_1e21_V_per_m2": 1.35, "asymmetry": 0.95, "isotope": "61Ni", "quadrupole_coupling_size_MHz": 5.28, "highest_NQR_line_MHz": 3.01}, "Ni4": {"Vzz_1e21_V_per_m2": 3.44, "asymmetry": 0.56, "isotope": "61Ni", "quadrupole_coupling_size_MHz": 13.5, "highest_NQR_line_MHz": 7.08}, "B": {"Vzz_1e21_V_per_m2": -0.18, "asymmetry": 0.68, "isotope": "11B", "quadrupole_coupling_size_MHz": 0.173, "highest_NQR_line_MHz": 0.093}, "As": {"Vzz_1e21_V_per_m2": 7.43, "asymmetry": 0.37, "Vzz_axis": "at 88° to its shortest bond (to Ni)", "isotope": "75As", "quadrupole_coupling_size_MHz": 55.8, "highest_NQR_line_MHz": 28.6}}}, "structure": {"cell": {"a": 12.976, "b": 3.386, "c": 5.302, "beta": 109.43}, "sites": [["Ni", "4i", 0.0967, 0, 0.4783], ["Ni", "4i", 0.1793, 0, 0.9603], ["Ni", "4i", 0.2954, 0, 0.6767], ["Ni", "4i", 0.4594, 0, 0.2492], ["B", "4i", 0.3101, 0, 0.3052], ["As", "2a", 0, 0, 0]], "relaxed_in": "r²SCAN", "starting_structure": "a calculated one from the Alexandria database"}, "ground_state": {"method": "r²SCAN", "program": "our DFT code", "energy_above_hull_meV_per_atom": 73, "magnetic_order": "none"}, "notes_on_the_results": {"notes": ["By Löwdin's projections, As's p orbital along the axis of Vzz holds 1.27 electrons, and the two across it 1.29 each on average. These counts move charge from anions to cations, so they compare only between sites with like neighbours, and to about 0.03 electron. In our tests an imbalance of under 0.2 electron followed the gradient poorly.", "At Ni1, Ni2, Ni3, Ni4 and B, a coarser mesh of k-points may change the gradient by up to a quarter, or by 0.04 × 10²¹ V/m² where it is small.", "Where the asymmetry is near 1, Vzz's sign and axis say little."]}, "run_times": {"this_property": ["Our DFT code, r²SCAN single point with electric field gradients, 2 runs (11 atoms): 23 s (800 k-points) and 65 s (1,920 k-points) on 16 vCPUs (Intel Xeon).", "Our DFT code, r²SCAN single point (11 atoms, 800 k-points): 20 s on 16 vCPUs (AMD EPYC).", "Together these used 29 vCPU-minutes."]}}